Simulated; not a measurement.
{"formula": "V3Sb4", "space_group": "C2/m", "property": "relaxed structure and formation energy", "method": {"name": "r²SCAN", "program": "dft", "known_error": "On magnetic metals in our tests, it missed measured formation enthalpies by 0.08 eV per atom and volumes by 2% on average. Its competing phases and elements may have used any of our builds. Put on one zero, their energies agreed within 0.13 meV per atom in nine of ten, but about one magnetic run in fifty ended in another state."}, "notes": ["A learned potential took the relaxation's first steps, and DFT finished it. No distortion of lower symmetry was looked for, except any that an order of spins or orbitals brings, so the crystal may be unstable against one.", "The values with spin–orbit coupling rest on a further run, with no atom moved and the spins started along c. All the others leave it out.", "The hull is built from a list of measured and predicted phases of these elements, in the same method. Most of those were relaxed by a learned potential and then loosely by DFT, which in a few left the potential's cell as it was.", "In our tests the cohesive energies of 22 transition metals missed by 0.4 eV per atom on average, and a compound carries its elements' errors in proportion.", "A label such as V1 counts that element's sites, in the structure's order.", "The formation energy is relative to bcc V and rhombohedral Sb.", "Our list of phases has no other structure of this formula, so none was compared.", "r²SCAN can give a metal moments that are too large, or that the real one lacks, and can choose the wrong order.", "r²SCAN's large moments on V made several metals' volumes over 5% too large in our tests."], "caution": "Some of these results are doubtful; see the notes after them.", "structure": {"cell": {"a": 12.82, "b": 4.362, "c": 5.543, "beta": 105.99}, "sites": [["V", "2a", 0, 0, 0], ["V", "4i", 0.2121, 0, 0.3652], ["Sb", "4i", 0.1784, 0, 0.8343], ["Sb", "4i", 0.4358, 0, 0.6782]], "relaxed_in": "r²SCAN", "before_relaxation": {"source": "a calculated one from the Alexandria database", "space_group": "C2/m", "cell": {"a": 12.758, "b": 4.315, "c": 5.48, "beta": 107.12}, "sites": [["V", "2a", 0, 0, 0], ["V", "4i", 0.2122, 0, 0.3674], ["Sb", "4i", 0.1734, 0, 0.8264], ["Sb", "4i", 0.4342, 0, 0.6821]]}}, "values": {"formation_energy_eV_per_atom": -0.247, "energy_above_hull_meV_per_atom": 0, "cohesive_energy_eV_per_atom": 3.7, "band_gap_eV": 0.0, "states_at_fermi_level_per_eV_per_atom": 0.2, "unenhanced_sommerfeld_coefficient_mJ_per_K2_per_mol_of_atoms": 0.48, "density_g_per_cm3": 7.13, "volume_Å3_per_atom": 21.28, "magnetic_order": "antiferromagnetic", "kind_of_order_is_decided_in_this_method": true, "net_moment_μB_per_formula_unit": 0.0, "formation_energy_with_spin_orbit_eV_per_atom": -0.245, "band_gap_with_spin_orbit_eV": 0.0, "states_at_fermi_level_with_spin_orbit_per_eV_per_atom": 0.2, "dimensions_of_bonding": 3, "is_polar": false, "nearest_neighbours_Å": {"V–V": 2.67, "V–Sb": 2.69}, "neighbours": {"V1": "6 Sb (2 at 2.69 and 4 at 2.79 Å) and 2 V at 2.91 Å", "V2": "3 V (2 at 2.67 and 1 at 2.91 Å) and 7 Sb at 2.75 to 2.97 Å", "Sb1": "5 V at 2.69 to 2.97 Å and 2 Sb at 3.11 Å", "Sb2": "5 V (2 at 2.79, 2 at 2.86 and 1 at 2.91 Å) and 1 Sb at 2.90 Å"}, "lowest_mixture_of_other_formulas": [{"formula": "VSb", "space_group": "Cmcm", "share_of_atoms": 0.857, "formation_energy_eV_per_atom": -0.275, "structure_is_from": "the Materials Project"}, {"formula": "Sb", "share_of_atoms": 0.143}], "energy_above_that_mixture_meV_per_atom": -12}, "notes_on_the_results": {"notes": ["The states at the Fermi level are averaged over about 0.1 eV. Its bands overlap so little that this average may be what gives it most of them, so they and the Sommerfeld coefficient are only rough.", "The relaxed crystal is itself among the listed phases, one from Alexandria.", "It has no gap, as the valence and conduction bands overlap, by at least 0.20 eV.", "With spin–orbit coupling it has no gap, as the valence and conduction bands overlap by at least 0.18 eV. Without it there is none, as they overlap by at least 0.20 eV. The two overlaps come from different k-points, so a change in them needn't all be the coupling's."]}, "run_times": {"relaxation_and_ground_state": ["The learned potential PET-OMat, first guess at the structure, which DFT may not use (7 atoms): 8 s on 4 vCPUs (AMD EPYC).", "r²SCAN single point (7 atoms, 72 k-points, spin-polarised): 3.0 min on 4 vCPUs (AMD EPYC).", "r²SCAN single point, 6 runs (spin-polarised, light settings): from 1.8 min (7 atoms, 324 k-points) to 3.7 min (14 atoms, 168 k-points) on 16 vCPUs (AMD EPYC), summing to 14 min.", "r²SCAN relaxation, 3 runs (spin-polarised): from 24 s (7 atoms, 315 k-points, 7 steps) to 33 s (14 atoms, 144 k-points, 8 steps) on 16 vCPUs (AMD EPYC), summing to 84 s.", "r²SCAN single point (7 atoms, 315 k-points, light settings): 15 s on 4 vCPUs (AMD EPYC).", "r²SCAN single point, 19 runs (spin-polarised): from 7 s (7 atoms, 324 k-points, light settings) to 27 s (14 atoms, 400 k-points) on 16 vCPUs (AMD EPYC), summing to 3.9 min.", "r²SCAN single point with band energies, 3 runs (14 atoms, 400 k-points, spin-polarised): from 29 s (bands at 30 k-points) to 48 s (bands at 218 k-points) on 16 vCPUs (AMD EPYC), summing to 1.9 min.", "r²SCAN single point with density of states (14 atoms, 80 k-points, 640-point k-mesh for the density of states, spin-polarised): 29 s on 16 vCPUs (AMD EPYC).", "r²SCAN+SOC single point with density of states (14 atoms, 80 k-points, 640-point k-mesh for the density of states): 8.1 min on 16 vCPUs (AMD EPYC).", "r²SCAN+SOC single point with band energies (14 atoms, 80 k-points, bands at 14 k-points): 2.7 min on 16 vCPUs (AMD EPYC).", "Together these used 8.9 vCPU-hours."]}}